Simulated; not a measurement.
{"material": "amorphous SiO₂/largely crystalline HfO₂ with an oxide layer of 50% Al and 50% B", "family": "dipole layers between amorphous silica and largely crystalline hafnia", "design": {"dopant": "Al", "codopant": "B", "share": 50}, "added_cations_1e14_per_cm2": {"Al": 3.63, "B": 3.63}, "method": "Learned potentials made this structure. NEP89 quenched the two films, and PET-MAD relaxed them, and then, with every mass set to 25 u, melted the middle of the stack at 5000 K, held it at 3200 K for 4.5 ps, cooled it to 1400 K in 9 ps and then to 100 K, and relaxed it. r²SCAN at 500 eV (PAW, Γ point, dipole correction) then relaxed it for up to 12 steps, towards 0.12 eV/Å. Atoms tagged 0 stayed where the potentials put them, and those tagged 2 moved as one body. The undoped stacks' and crystalline oxides' values were calculated beforehand in the DFT code, with the same PAW files. A threshold shift is the vacuum step of a blank, which is the same stack with a layer of HfO₂, less this stack's.", "check_against_measurements": "This method missed its check: for six elements, differences between mean shifts were 0.32 V off, where 0.25 was allowed and predicting no change gives 0.44. That supports a large change's direction, and not its size. The other quantities are unchecked. Measured with Al alone, in other stacks: +40 mV for each 10¹⁴/cm² (Suarez-Segovia et al., IEEE Electron Device Letters), and +0.12 V for 0.56 nm of its oxide (Zheng et al., IEEE Transactions on Electron Devices, 2022). No measured shift was compared for B.", "limits": "There is no silicon channel, gate metal or fixed charge, and the layer was put at the interface by hand. The potentials have no explicit long-range electrostatics. PET-MAD's energies favour large dipoles more than r²SCAN's do, so it probably exaggerates differences between layers. The slab's free faces can set its gap. The melt's height is fixed by an assumed volume for each oxide, which the added thickness mostly repeats.", "note": "This is one small glass. Its step scatters from glass to glass by 0.6 to 1.2 V, depending on the layer, so only the mean of many is a prediction. A state's shares are as the DFT code divides it among the atoms, and another division would give other shares.", "zero_of_the_shifts": "The blank only adds HfO₂ to HfO₂, which should shift nothing, yet its vacuum step lies 0.26 ± 0.05 V from that of the stack with no layer, for an unknown cause. So the zero of these shifts is unsure by about that much, and those from the blank were mostly more negative than the measured ones.", "threshold_shift_of_all_cells_V": {"mean": 0.003, "standard_error": 0.094, "cells": 128, "mean_from_the_stack_with_no_layer": 0.268}, "r2SCAN": {"vacuum_step_hafnia_less_silica_eV": -1.305, "slab_gap_eV": 4.505, "highest_filled_state_shares": {"O": 0.95, "Si": 0.0, "Hf": 0.05, "Al": 0.0, "B": 0.0}, "lowest_empty_state_shares": {"O": 0.43, "Si": 0.0, "Hf": 0.55, "Al": 0.02, "B": 0.0}, "threshold_shift_V": 0.028, "largest_force_left_eV_per_angstrom": 0.1, "dopants": {"Al": {"effective_coordination_number": 4.2, "oxygen_bond_angstrom": 1.784, "share_of_its_oxygens_on_Si": 0.07, "share_of_its_oxygens_on_Hf": 0.8}, "B": {"effective_coordination_number": 3.15, "oxygen_bond_angstrom": 1.396, "share_of_its_oxygens_on_Si": 0.23, "share_of_its_oxygens_on_Hf": 0.69}}, "Si_O_Si_bridges": 46, "oxygens_on_one_Si": 4, "O_O_bonds": 0}, "structure_from_the_learned_potentials": {"cell_angstrom": [10.5, 10.5, 29.0], "elements": "O O O O O O Si O Si Si Si O O O O O Si Si Si O O O O O O Si Si Si O O O Si O O O O Si O O O O Si O O O O Si Si O O Si Si O O Si O O O O O Si Si Si Si O O O Si O O O Si O O Hf O O Hf Hf Hf O O O Hf O O O O Hf O O O Hf O O Hf O O O O Hf O Hf O O Hf O O O O O O Hf Hf Hf O Hf Hf O O O Hf Hf O Hf O O O Hf O Hf O O O O O O O O Hf Hf O O Hf O O Al O O Al O Al B B O O B O Al O O O O B", "tags": "01000110010010111010110110011101111010000110111101110000110000011010101022221112112112212212212122211122122221112211111112221112121121212122221111111111111111111111", "positions_angstrom": [[2.609, 7.785, 8.427], [6.504, 4.435, 12.45], [5.663, 5.964, 8.644], [4.306, 8.141, 6.479], [8.296, 1.01, 6.315], [8.334, 8.501, 11.809], [8.65, 1.731, 11.728], [8.242, 5.737, 7.639], [5.286, 4.387, 8.578], [9.886, 4.303, 11.861], [10.488, 8.053, 6.593], [6.395, 3.799, 7.568], [3.009, 2.792, 11.935], [2.153, 3.563, 5.859], [5.394, 3.804, 10.089], [1.111, 9.731, 9.74], [2.33, 4.247, 11.661], [8.825, 5.439, 6.152], [1.286, 8.167, 9.289], [3.838, 4.085, 7.916], [4.431, 1.095, 10.185], [3.08, 5.636, 12.015], [0.274, 1.742, 6.148], [7.538, 2.499, 10.802], [1.209, 7.092, 13.237], [6.728, 1.001, 6.646], [0.624, 3.317, 6.393], [4.341, 9.336, 13.0], [7.831, 6.824, 9.897], [9.773, 0.901, 10.913], [6.477, 1.127, 8.273], [5.63, 0.301, 9.402], [0.998, 5.509, 15.798], [6.694, 10.139, 10.435], [5.451, 2.171, 12.269], [6.797, 8.0, 7.663], [0.856, 3.427, 9.474], [1.538, 8.068, 6.075], [9.853, 0.628, 8.343], [2.889, 5.972, 6.403], [6.051, 10.086, 6.222], [2.287, 7.091, 12.063], [1.269, 1.865, 9.646], [4.785, 4.361, 5.499], [3.67, 0.263, 12.589], [2.061, 4.309, 10.065], [4.065, 1.568, 11.717], [0.258, 0.601, 9.67], [9.567, 6.902, 5.855], [9.213, 2.996, 12.612], [7.253, 9.73, 11.91], [8.042, 6.913, 11.491], [9.976, 4.324, 5.823], [4.895, 9.647, 8.543], [7.15, 6.618, 8.456], [6.222, 2.207, 5.662], [8.118, 2.199, 17.539], [1.448, 7.341, 10.673], [7.487, 4.775, 5.39], [0.604, 3.731, 7.947], [3.409, 4.463, 6.382], [5.507, 8.925, 7.225], [6.265, 3.812, 5.948], [6.238, 3.278, 11.38], [5.936, 9.331, 12.776], [0.049, 7.833, 8.244], [10.014, 3.865, 10.29], [2.859, 7.511, 6.843], [9.115, 5.747, 11.964], [9.984, 9.557, 6.244], [7.941, 0.545, 12.587], [9.77, 0.587, 6.736], [8.848, 3.55, 21.596], [1.855, 8.801, 21.603], [7.098, 10.214, 22.082], [3.598, 1.155, 23.61], [7.31, 4.782, 19.929], [8.78, 8.704, 19.431], [3.182, 0.95, 17.42], [5.35, 2.302, 23.184], [8.615, 7.499, 17.569], [3.361, 2.145, 19.33], [3.603, 8.846, 23.562], [8.787, 3.484, 19.402], [8.932, 4.979, 17.938], [1.851, 6.079, 21.794], [7.101, 6.405, 23.606], [6.982, 7.563, 19.454], [7.1, 4.964, 22.08], [1.85, 3.551, 21.599], [1.694, 4.752, 18.069], [5.353, 3.548, 21.598], [3.599, 10.214, 22.085], [5.382, 4.79, 18.364], [8.85, 8.798, 21.6], [3.588, 5.935, 18.328], [0.101, 6.405, 23.608], [5.348, 0.827, 21.796], [7.1, 1.156, 23.606], [7.047, 2.173, 19.689], [0.109, 6.289, 17.741], [1.439, 0.01, 18.238], [8.849, 2.302, 23.181], [3.601, 3.596, 23.556], [0.226, 9.99, 20.068], [1.852, 7.55, 23.186], [1.85, 0.828, 21.795], [0.099, 1.156, 23.608], [3.602, 6.403, 23.606], [2.236, 8.24, 15.466], [4.099, 7.492, 19.398], [3.594, 9.954, 19.949], [0.1, 10.215, 22.084], [3.6, 4.964, 22.08], [6.07, 9.371, 16.013], [1.973, 7.276, 18.034], [5.196, 3.116, 19.468], [1.701, 3.31, 19.549], [7.177, 10.09, 20.038], [10.446, 7.549, 19.369], [5.769, 6.884, 16.825], [5.351, 7.551, 23.182], [1.85, 2.301, 23.184], [0.099, 8.847, 23.559], [5.372, 9.049, 19.29], [3.454, 4.663, 19.946], [6.473, 4.256, 15.889], [8.85, 0.826, 21.794], [1.932, 8.799, 19.427], [5.348, 8.799, 21.597], [6.612, 2.362, 16.288], [6.897, 9.878, 17.761], [5.351, 6.076, 21.791], [0.025, 4.508, 19.98], [7.097, 8.847, 23.556], [2.756, 0.081, 15.689], [7.1, 3.598, 23.558], [10.116, 7.54, 15.911], [0.097, 3.598, 23.555], [0.1, 4.966, 22.081], [8.851, 7.551, 23.185], [8.851, 6.078, 21.794], [9.328, 0.0, 18.411], [7.084, 5.998, 18.216], [5.316, 5.881, 13.991], [6.314, 0.661, 15.312], [5.301, 5.547, 15.673], [0.9, 4.333, 12.452], [5.162, 2.038, 17.59], [2.156, 4.292, 16.363], [6.653, 6.731, 12.282], [1.072, 7.083, 14.936], [6.11, 5.67, 12.938], [8.823, 7.922, 16.225], [3.672, 5.193, 16.318], [7.864, 8.494, 15.509], [2.992, 9.311, 15.334], [4.288, 9.111, 14.648], [7.668, 0.768, 18.644], [4.475, 9.658, 17.472], [2.329, 2.598, 16.683], [0.142, 1.91, 19.244], [3.475, 8.199, 12.26], [0.148, 0.457, 18.94]]}, "structure_after_r2SCAN": {"cell_angstrom": [10.5, 10.5, 29.0], "elements": "O O O O O O Si O Si Si Si O O O O O Si Si Si O O O O O O Si Si Si O O O Si O O O O Si O O O O Si O O O O Si Si O O Si Si O O Si O O O O O Si Si Si Si O O O Si O O O Si O O Hf O O Hf Hf Hf O O O Hf O O O O Hf O O O Hf O O Hf O O O O Hf O Hf O O Hf O O O O O O Hf Hf Hf O Hf Hf O O O Hf Hf O Hf O O O Hf O Hf O O O O O O O O Hf Hf O O Hf O O Al O O Al O Al B B O O B O Al O O O O B", "tags": "01000110010010111010110110011101111010000110111101110000110000011010101022221112112112212212212122211122122221112211111112221112121121212122221111111111111111111111", "positions_angstrom": [[2.609, 7.785, 8.427], [6.471, 4.413, 12.474], [5.663, 5.964, 8.644], [4.306, 8.141, 6.479], [8.296, 1.01, 6.315], [8.297, 8.486, 11.834], [8.64, 1.717, 11.731], [8.242, 5.737, 7.639], [5.286, 4.387, 8.578], [9.866, 4.297, 11.856], [10.488, 8.053, 6.593], [6.395, 3.799, 7.568], [2.993, 2.796, 11.929], [2.153, 3.563, 5.859], [5.394, 3.804, 10.088], [1.104, 9.725, 9.743], [2.313, 4.249, 11.653], [8.825, 5.439, 6.152], [1.284, 8.164, 9.284], [3.838, 4.085, 7.916], [4.423, 1.115, 10.155], [3.067, 5.633, 12.006], [0.274, 1.742, 6.148], [7.53, 2.495, 10.812], [1.202, 7.125, 13.206], [6.728, 1.001, 6.646], [0.624, 3.317, 6.393], [4.306, 9.34, 12.972], [7.855, 6.842, 9.878], [9.753, 0.88, 10.912], [6.477, 1.127, 8.273], [5.624, 0.305, 9.397], [0.936, 5.602, 15.743], [6.67, 10.141, 10.449], [5.43, 2.159, 12.252], [6.797, 8.0, 7.663], [0.843, 3.422, 9.474], [1.538, 8.068, 6.075], [9.853, 0.628, 8.343], [2.889, 5.972, 6.403], [6.051, 10.086, 6.222], [2.282, 7.09, 12.04], [1.254, 1.861, 9.659], [4.785, 4.361, 5.499], [3.641, 0.257, 12.534], [2.046, 4.307, 10.06], [4.044, 1.573, 11.688], [0.248, 0.594, 9.674], [9.567, 6.902, 5.855], [9.213, 2.981, 12.608], [7.227, 9.724, 11.922], [8.014, 6.905, 11.476], [9.976, 4.324, 5.823], [4.895, 9.647, 8.543], [7.15, 6.618, 8.456], [6.222, 2.207, 5.662], [8.025, 2.284, 17.498], [1.437, 7.32, 10.653], [7.487, 4.775, 5.39], [0.604, 3.731, 7.947], [3.409, 4.463, 6.382], [5.507, 8.925, 7.225], [6.265, 3.812, 5.948], [6.226, 3.272, 11.382], [5.911, 9.326, 12.794], [0.049, 7.833, 8.244], [9.999, 3.857, 10.287], [2.859, 7.511, 6.843], [9.076, 5.732, 11.964], [9.984, 9.557, 6.244], [7.926, 0.536, 12.592], [9.77, 0.587, 6.736], [8.749, 3.587, 21.545], [1.756, 8.838, 21.552], [7.0, 10.252, 22.03], [3.5, 1.192, 23.559], [7.209, 4.823, 19.859], [8.687, 8.781, 19.372], [3.118, 1.03, 17.388], [5.251, 2.339, 23.133], [8.544, 7.6, 17.499], [3.294, 2.217, 19.298], [3.505, 8.883, 23.51], [8.701, 3.549, 19.342], [8.857, 5.069, 17.891], [1.752, 6.116, 21.742], [7.002, 6.443, 23.555], [6.899, 7.628, 19.387], [7.001, 5.002, 22.029], [1.752, 3.588, 21.548], [1.591, 4.837, 18.02], [5.254, 3.585, 21.546], [3.501, 10.251, 22.034], [5.278, 4.913, 18.329], [8.751, 8.836, 21.549], [3.469, 6.002, 18.299], [0.003, 6.442, 23.557], [5.25, 0.865, 21.745], [7.002, 1.193, 23.555], [6.954, 2.227, 19.648], [0.017, 6.382, 17.669], [1.351, 0.09, 18.179], [8.75, 2.34, 23.13], [3.503, 3.634, 23.504], [0.136, 10.058, 20.009], [1.754, 7.587, 23.135], [1.752, 0.866, 21.744], [0.001, 1.194, 23.557], [3.503, 6.441, 23.555], [2.113, 8.391, 15.428], [4.012, 7.561, 19.33], [3.496, 10.015, 19.898], [0.001, 10.253, 22.033], [3.502, 5.002, 22.029], [6.002, 9.434, 15.959], [1.869, 7.366, 17.984], [5.126, 3.206, 19.413], [1.618, 3.371, 19.491], [7.084, 10.15, 19.985], [10.342, 7.614, 19.32], [5.754, 6.992, 16.717], [5.252, 7.588, 23.131], [1.752, 2.339, 23.133], [0.001, 8.884, 23.508], [5.278, 9.105, 19.239], [3.344, 4.723, 19.899], [6.401, 4.352, 15.898], [8.751, 0.863, 21.742], [1.833, 8.876, 19.374], [5.25, 8.836, 21.546], [6.54, 2.442, 16.231], [6.815, 9.943, 17.709], [5.252, 6.114, 21.74], [-0.063, 4.545, 19.935], [6.999, 8.885, 23.505], [2.727, 0.21, 15.625], [7.002, 3.636, 23.507], [10.036, 7.615, 15.835], [-0.002, 3.635, 23.504], [0.001, 5.003, 22.03], [8.752, 7.588, 23.134], [8.752, 6.115, 21.743], [9.234, 0.082, 18.364], [7.003, 6.071, 18.145], [5.26, 5.909, 13.942], [6.228, 0.736, 15.273], [5.227, 5.634, 15.635], [0.882, 4.341, 12.441], [5.108, 2.127, 17.552], [2.077, 4.383, 16.319], [6.584, 6.703, 12.185], [1.013, 7.177, 14.897], [6.056, 5.666, 12.899], [8.755, 8.023, 16.157], [3.592, 5.303, 16.281], [7.816, 8.614, 15.432], [2.917, 9.426, 15.285], [4.209, 9.158, 14.618], [7.565, 0.837, 18.592], [4.395, 9.74, 17.43], [2.287, 2.702, 16.685], [0.061, 1.972, 19.185], [3.475, 8.193, 12.213], [0.062, 0.532, 18.878]]}, "run_times": ["melt and quench of 2 cells with the learned potential PET-MAD, 64 runs (164 atoms): 2,103 to 6,297 s each on 4 vCPUs (AMD EPYC, Intel Xeon).", "r²SCAN relaxation, 128 runs (164 atoms): 118 to 925 s each on 16 vCPUs (AMD EPYC, Intel Xeon).", "HSE06 single point, 4 runs (164 atoms): 369 to 558 s each on 16 vCPUs (AMD EPYC)."]}